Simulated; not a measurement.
{"formula": "BaAl2Cl8", "space_group": "P2/c", "property": "one free layer's structure and bands, and the energy to peel it off the crystal", "method": {"name": "r²SCAN+rVV10, with HSE06 for the gap that is marked so", "program": "dft", "known_error": "In our tests its exfoliation energies lay within the wide scatter of measurements for three crystals and 35% under the one measurement for a fourth, the gaps of 11 monolayers were on average a fifth narrower than tunnelling spectra give on a substrate (which itself narrows them), and the ionisation energies of three dichalcogenides were within 0.15 eV of the usual values on a substrate, so that with the narrow gaps their affinities came out 0.4 to 0.6 eV too large, while wide-gap BN's ionisation energy was 1.5 eV too small. Those tests were all without HSE06."}, "notes": ["The layer's values leave out spin–orbit coupling.", "The shortest contact between the crystal's layers is Cl–Cl.", "The layer was relaxed with about 14 Å of vacuum between its images, keeping its symmetry, and wasn't tested for distortions or unstable vibrations. Its cell is converged to about 0.3% by its stress, with any steps made between relaxations in fixed cells.", "The space group and the ground state are the bulk crystal's, as are the sizes of the errors in the later notes, though their warnings about the method hold for the layer too.", "The remaining notes are on the crystal's structure and ground state.", "The gap of a halide in r²SCAN+rVV10 is typically 25 to 35% too narrow, by our tests."], "caution": "Some of these results are doubtful; see the notes after them.", "values": {"exfoliation_energy_meV_per_Å2": 8.1, "exfoliation_energy_meV_per_atom": 33, "layer_band_gap_eV": 6.37, "layer_gap_is_direct": true, "layer_valence_top_at": "Γ", "layer_conduction_bottom_at": "Γ", "layer_band_gap_hse06_eV": 7.13, "layer_ionisation_energy_eV": 8.41, "layer_electron_affinity_eV": 2.04, "layer_magnetic_order": "none", "layer_thickness_between_outermost_nuclei_Å": 5.22, "layer_strain_when_freed_percent": 0.0, "layer_spacing_in_the_crystal_Å": 7.35, "shortest_contact_between_layers_Å": 3.57}, "structure": {"free_layer": {"layer_group_in_its_standard_setting": "p2/b11", "cell": {"a": 7.114, "b": 12.41, "gamma": 90.0}, "columns": ["element", "x", "y", "height_Å"], "atoms": [["Ba", 0.1544, 0.25, 0.0], ["Ba", 0.8456, 0.75, 0.0], ["Al", 0.2682, 0.9173, -1.561], ["Al", 0.7318, 0.4173, -1.561], ["Al", 0.2682, 0.5827, 1.561], ["Al", 0.7318, 0.0827, 1.561], ["Cl", 0.0485, 0.8345, -2.61], ["Cl", 0.9515, 0.3345, -2.61], ["Cl", 0.2824, 0.0824, -2.181], ["Cl", 0.7176, 0.5824, -2.181], ["Cl", 0.4645, 0.3444, -1.946], ["Cl", 0.5355, 0.8444, -1.946], ["Cl", 0.2003, 0.5927, -0.538], ["Cl", 0.7997, 0.0927, -0.538], ["Cl", 0.2003, 0.9073, 0.538], ["Cl", 0.7997, 0.4073, 0.538], ["Cl", 0.4645, 0.1556, 1.946], ["Cl", 0.5355, 0.6556, 1.946], ["Cl", 0.2824, 0.4176, 2.181], ["Cl", 0.7176, 0.9176, 2.181], ["Cl", 0.0485, 0.6655, 2.61], ["Cl", 0.9515, 0.1655, 2.61]], "relaxed_in": "r²SCAN+rVV10"}, "bulk_crystal": {"cell": {"a": 7.541, "b": 7.114, "c": 12.41, "beta": 102.79}, "sites": [["Ba", "2e", 0, 0.1405, 0.25], ["Al", "4g", 0.2114, 0.2807, 0.947], ["Cl", "4g", 0.0728, 0.208, 0.602], ["Cl", "4g", 0.2602, 0.4441, 0.3897], ["Cl", "4g", 0.2929, 0.28, 0.1239], ["Cl", "4g", 0.3554, 0.0749, 0.8734]], "relaxed_in": "r²SCAN+rVV10", "starting_structure": "a calculated one from the Materials Project"}}, "ground_state": {"method": "r²SCAN+rVV10", "program": "dft", "energy_above_hull_meV_per_atom": 0, "magnetic_order": "none"}, "notes_on_the_results": {"notes": ["Where the edges lie is less sure than the gap, since other valleys may come close.", "In HSE06, by the DFT code, at the same positions and without spin–orbit coupling, the layer's gap is 7.13 eV, direct or nearly so. The crystal's gap in HSE06 is 6.94 eV.", "The remaining notes are on the crystal's structure and ground state.", "Learned potentials relaxed some other structures of this formula and put them higher, and DFT didn't calculate them, so one may still be lower."]}, "run_times": {"this_property": ["r²SCAN+rVV10 single point, 15 runs (22 atoms): from 7 s (32 k-points) to 13 s (8 k-points, cell with vacuum) on 16 vCPUs (AMD EPYC), summing to 2.4 min.", "r²SCAN+rVV10 relaxation in a fixed cell (22 atoms, 8 k-points, cell with vacuum, 5 steps): 19 s on 16 vCPUs (AMD EPYC).", "r²SCAN+rVV10 single point with band energies, 2 runs (22 atoms, 8 k-points, cell with vacuum): 29 s (bands at 13 k-points) and 41 s (bands at 32 k-points) on 16 vCPUs (AMD EPYC).", "HSE06 single point with band energies, 2 runs (22 atoms): 19 s (12 k-points, bands at 1 k-point) and 37 s (4 k-points, bands at 2 k-points, cell with vacuum) on 32 vCPUs (AMD EPYC).", "Together these used 91 vCPU-minutes."]}}